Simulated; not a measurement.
{"formula": "CuPN2", "space_group": "I-42d", "property": "Bader charges", "method": {"name": "r²SCAN, with Bader's analysis of the density", "program": "our DFT code", "known_error": "In our tests on over 100 crystals, our DFT code's and VASP's mean charges of an element differed by 0.01 e in the median, and by about 0.3 e at most, in perchlorates, where our DFT code's match a calculation with all the electrons."}, "notes": ["A Bader charge is not an oxidation state: in a salt it's usually smaller, and in an alloy it also counts how the atoms share the space.", "Our own script averages the atoms' charges, and gives any maximum of the density on a bond between two like atoms of a non-metal or metalloid to those atoms.", "The remaining notes are on the crystal's structure and ground state.", "The gap in r²SCAN is typically 20 to 30% too narrow, by our tests."], "values": {"mean_charges_e": {"Cu": 0.65, "P": 3.58, "N": -2.11}, "mean_basin_volumes_Å3": {"Cu": 11.0, "P": 3.4, "N": 11.9}}, "structure": {"cell": {"a": 4.461, "c": 7.692}, "sites": [["Cu", "4a", 0, 0, 0], ["P", "4b", 0, 0, 0.5], ["N", "8d", 0.3341, 0.25, 0.125]], "relaxed_in": "r²SCAN", "starting_structure": "a calculated one from the Materials Project"}, "ground_state": {"method": "r²SCAN", "program": "our DFT code", "energy_above_hull_meV_per_atom": 16, "magnetic_order": "none"}, "run_times": {"this_property": ["Our DFT code, r²SCAN single point with Bader charges (8 atoms, 600 k-points): 11 s on 4 vCPUs (AMD EPYC)."]}}